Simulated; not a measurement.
{"formula": "Al2SbAs", "space_group": "I-42d", "property": "point defect", "of": {"defect": "interstitial H"}, "method": {"name": "HSE06 supercell at one k-point, with the atoms held where r²SCAN+rVV10 left them after a search in PBEsol, and corrected for its size", "program": "VASP 6.6.1, with our DFT code for the band gap and the permittivities, and pydefect 0.10.1 for the correction", "known_error": "Hydrogen's levels were 0.09 eV from measured ones on average in eight semiconductors."}, "notes": ["Charges from +1 to −1 were calculated, in a supercell of 48 atoms whose images lie 11.1 Å apart. There, at one mean-value k-point, away from Γ, VASP relaxed eleven defect structures with PBEsol, and then, with r²SCAN+rVV10, the best at each charge that the defect held. A relaxation stops, often at its first step in the second functional, once it is predicted to gain under 4 meV more in the first or 8 meV in the second, and that gain is counted. One that runs out of steps may have up to 50 meV left. The size correction (after Kumagai and Oba) uses a static permittivity of 11.0 to 11.1 by axis.", "Only its likeliest places were calculated, so a lower one may have been missed. Only the nearest neighbours are listed, so longer bonds may be left out.", "The remaining notes are on the crystal's structure and ground state.", "The gap in r²SCAN+rVV10 is typically 20 to 30% too narrow, by our tests.", "With spin–orbit coupling a gap in r²SCAN+rVV10 is usually too narrow, so it needn't be nearer the real one than the gap without."], "structure": {"cell": {"a": 5.914, "c": 11.784}, "sites": [["Al", "8d", 0.2763, 0.25, 0.125], ["Sb", "4a", 0, 0, 0], ["As", "4b", 0, 0, 0.5]], "relaxed_in": "r²SCAN+rVV10", "starting_structure": "a calculated one from the Alexandria database"}, "values": {"host_band_gap_eV": 1.83, "stable_charges": [1, -1], "transition_levels": [{"charges": "+1/-1", "above_valence_band_eV": 0.75, "below_conduction_band_eV": 1.08}]}, "ground_state": {"method": "r²SCAN+rVV10", "program": "our DFT code", "energy_above_hull_meV_per_atom": 18, "magnetic_order": "none"}, "notes_on_the_results": {"notes": ["VASP then ran HSE06 on three of the defect's structures and on the perfect cell, with the atoms held. Those are the states that were stable in r²SCAN or might become so, and the hybrid hasn't tested any other charge. The valence-band top is the perfect cell's highest level, moved by r²SCAN's step from its k-point to the true top, and the gap of 1.8 eV is HSE06's by our DFT code. These values leave out spin–orbit coupling, which narrows the ground state's gap by 0.14 eV.", "As the Fermi level rises through the gap, the defect's charge goes from +1 to −1. (+1/−1) lies 0.75 eV above the valence-band top and 1.08 eV below the conduction-band bottom. It takes more than one electron at once (negative U), and there the charge 0 lies 0.70 eV higher.", "Counting from the valence-band top, the study from r²SCAN+rVV10's energies, in the same gap, has (+1/−1) at 0.66 eV.", "At a charge of +1, it has 1 Al at 1.79 Å and 1 Sb at 1.79 Å. At a charge of −1, it has 2 Al at 1.80 Å."]}, "run_times": {"this_property": ["Our DFT code, r²SCAN single point, 2 runs (8 atoms): 6 s (75 k-points) and 6 s (200 k-points) on 4 vCPUs.", "Our DFT code, r²SCAN single point with band energies, 3 runs (8 atoms): from 7 s (75 k-points, bands at 49 k-points) to 8 s (5×5×5 k-mesh, bands at 4 k-points) on 4 vCPUs, summing to 22 s.", "Our DFT code, HSE06 single point with band energies (8 atoms, 75 k-points, bands at 2 k-points): 37 s on 16 vCPUs (AMD EPYC).", "Our DFT code, r²SCAN DFPT Γ-point phonons, permittivity and Born charges with their ground state (8 atoms, 75 k-points, 7×7×7 k-mesh for the density and further k-points of its own for the field's response): 34 s on 16 vCPUs (AMD EPYC).", "pydefect, finite-size charge corrections, 15 runs: 2 to 4 s each on 4 vCPUs (AMD EPYC), summing to 41 s.", "Its runs, timed or not, include those on the perfect crystal, and the semilocal search for the defect's structures."]}}